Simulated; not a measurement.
{"formula": "PdUCl6", "space_group": "C2/m", "property": "Bader charges", "method": {"name": "r²SCAN+rVV10, with Bader's analysis of the density", "program": "our DFT code", "known_error": "In our tests on over 100 crystals, our DFT code's and VASP's mean charges of an element differed by 0.01 e in the median, and by about 0.3 e at most, in perchlorates, where our DFT code's match a calculation with all the electrons."}, "notes": ["A Bader charge is not an oxidation state: in a salt it's usually smaller, and in an alloy it also counts how the atoms share the space.", "Our own script averages the atoms' charges, and gives any maximum of the density on a bond between two like atoms of a non-metal or metalloid to those atoms.", "The values leave out spin–orbit coupling.", "The remaining notes are on the crystal's structure and ground state.", "A partly filled 5f shell has several states in r²SCAN, and a calculation can end in one that is up to 0.1 eV per atom above the lowest, with another gap and another ranking of the magnetic orders. In our tests against measurement, r²SCAN bound uranium's fluorides and chlorides too strongly, by 0.06 to 0.24 eV per atom, and most at its highest valences.", "The ground state's moments on uranium are the spins alone, without the orbital moments that spin–orbit coupling brings. The real moments on uranium, and their order, may be quite different, or they may vanish.", "r²SCAN puts the filled 5f levels of uranium too high and the empty ones too low, so the real gap may be much wider than r²SCAN's, as it was by 1.5 to 2 eV in our tests of three dioxides.", "r²SCAN+rVV10 can choose the wrong magnetic order, or give one to a crystal that really has none."], "caution": "The crystal's structure or ground state is in some doubt; see the notes after the results.", "values": {"mean_charges_e": {"Pd": 0.61, "U": 2.44, "Cl": -0.51}, "mean_basin_volumes_Å3": {"Pd": 17.8, "U": 17.4, "Cl": 28.7}}, "structure": {"cell": {"a": 6.457, "b": 10.915, "c": 7.021, "beta": 122.88}, "sites": [["Pd", "2a", 0, 0, 0], ["U", "2c", 0, 0, 0.5], ["Cl", "4i", 0.4608, 0, 0.7304], ["Cl", "8j", 0.0005, 0.1662, 0.24]], "relaxed_in": "r²SCAN+rVV10", "starting_structure": "a calculated one from the Alexandria database"}, "ground_state": {"method": "r²SCAN+rVV10", "program": "our DFT code", "energy_above_hull_meV_per_atom": 49, "magnetic_order": "antiferromagnetic"}, "notes_on_the_results": {"notes": ["The remaining notes are on the crystal's structure and ground state.", "In its magnetic order, a distortion shifts atoms by up to 0.02 Å, which is averaged out in the structure that is given."]}, "run_times": {"this_property": ["Our DFT code, r²SCAN+rVV10 single point with Bader charges (32 atoms, 72 k-points, spin-polarised): 14 min on 16 vCPUs (Intel Xeon)."]}}